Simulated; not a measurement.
{"formula": "PbGaF5", "space_group": "I4/m", "property": "electric field gradients and quadrupole couplings", "method": {"name": "r²SCAN", "program": "dft", "known_error": "In our tests on 74 crystals, 83 quadrupole couplings of various elements lay typically 10% from the measured ones, and within 25% four times in five, though small ones can be far off."}, "notes": ["The gradients are for atoms at rest. Vzz is the tensor's principal value of largest size. A coupling is the size of eQVzz/h, for the isotope's tabulated quadrupole moment Q (Stone, IAEA, INDC(NDS)-0833, 2021). A site's number counts its element's sites in the structure's order.", "Spin–orbit coupling is left out, which can move the gradients at and beside Pb. In our tests it moved some heavy elements' by next to nothing, and Bi's in Bi₂Se₃ by over half.", "We haven't compared a gradient at Pb1 and Pb2 with measurement, so the known error doesn't cover it.", "The remaining notes are on the crystal's structure and ground state.", "Without spin–orbit coupling, the gap in r²SCAN of a halide of Tl or Pb is typically about 10% too narrow.", "With spin–orbit coupling a gap in r²SCAN is usually too narrow, so it needn't be nearer the real one than the gap without."], "caution": "Some of these results are doubtful; see the notes after them.", "structure": {"cell": {"a": 14.483, "c": 7.401}, "sites": [["Pb", "8h", 0.0485, 0.2249, 0], ["Pb", "8h", 0.2598, 0.429, 0], ["Ga", "4c", 0, 0.5, 0], ["Ga", "4e", 0, 0, 0.2518], ["Ga", "8h", 0.1839, 0.6658, 0], ["F", "2a", 0, 0, 0], ["F", "2b", 0, 0, 0.5], ["F", "4d", 0, 0.5, 0.25], ["F", "8h", 0.0633, 0.3852, 0], ["F", "8h", 0.12, 0.5471, 0], ["F", "8h", 0.2278, 0.2583, 0], ["F", "16i", 0.0451, 0.8787, 0.2465], ["F", "16i", 0.0974, 0.7078, 0.1729], ["F", "16i", 0.1063, 0.2423, 0.3249]], "relaxed_in": "r²SCAN", "starting_structure": "a calculated one from the Materials Cloud three-dimensional crystals database, as copied in the data set Massive Atomic Diversity"}, "values": {"sites": {"Pb1": {"Vzz_1e21_V_per_m2": 8.0, "asymmetry": 0.9}, "Pb2": {"Vzz_1e21_V_per_m2": 9.93, "asymmetry": 0.79}, "Ga1": {"Vzz_1e21_V_per_m2": 1.82, "asymmetry": 0.77, "Vzz_axis": "at right angles to c", "isotope": "69Ga", "quadrupole_coupling_size_MHz": 7.53, "highest_NQR_line_MHz": 4.12}, "Ga2": {"Vzz_1e21_V_per_m2": 2.93, "asymmetry": 0.0, "Vzz_axis": "along c (towards a neighbouring F)", "isotope": "69Ga", "quadrupole_coupling_size_MHz": 12.1, "highest_NQR_line_MHz": 6.05}, "Ga3": {"Vzz_1e21_V_per_m2": 2.68, "asymmetry": 0.58, "Vzz_axis": "at right angles to c (towards a neighbouring F)", "isotope": "69Ga", "quadrupole_coupling_size_MHz": 11.1, "highest_NQR_line_MHz": 5.85}, "F1": {"Vzz_1e21_V_per_m2": 13.0, "asymmetry": 0.0}, "F2": {"Vzz_1e21_V_per_m2": 13.8, "asymmetry": 0.0}, "F3": {"Vzz_1e21_V_per_m2": 16.0, "asymmetry": 0.0}, "F4": {"Vzz_1e21_V_per_m2": 10.6, "asymmetry": 0.43}, "F5": {"Vzz_1e21_V_per_m2": 10.3, "asymmetry": 0.75}, "F6": {"Vzz_1e21_V_per_m2": 8.92, "asymmetry": 0.77}, "F7": {"Vzz_1e21_V_per_m2": 7.88, "asymmetry": 0.52}, "F8": {"Vzz_1e21_V_per_m2": 9.5, "asymmetry": 0.51}, "F9": {"Vzz_1e21_V_per_m2": 9.44, "asymmetry": 0.12}}}, "ground_state": {"method": "r²SCAN", "program": "dft", "energy_above_hull_meV_per_atom": 11, "magnetic_order": "none"}, "notes_on_the_results": {"notes": ["By Löwdin's projections, Ga1's p orbital along the axis of Vzz holds 0.35 electrons, and the two across it 0.37 each on average; Ga2's p orbital along the axis of Vzz holds 0.37 electrons, and the two across it 0.39 each on average; Ga3's p orbital along the axis of Vzz holds 0.37 electrons, and the two across it 0.37 each on average. These counts move charge from anions to cations, so they compare only between sites with like neighbours, and to about 0.03 electron. In our tests an imbalance of under 0.2 electron followed the gradient poorly.", "Where the asymmetry is near 1, Vzz's sign and axis say little.", "The remaining notes are on the crystal's structure and ground state.", "The crystal lies 11 meV per atom above another structure of this formula, one built by analogy with a form of BaGaF₅, in space group P2_12_12_1.", "The ground state's band edges weren't searched for again with spin–orbit coupling, so its gap with that may be too wide."]}, "run_times": {"this_property": ["r²SCAN single point with electric field gradients (56 atoms, 48 k-points): 18 s on 16 vCPUs (AMD EPYC).", "r²SCAN single point (56 atoms, 48 k-points): 30 s on 16 vCPUs (AMD EPYC).", "Together these used 13 vCPU-minutes."]}}